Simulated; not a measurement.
{"formula": "Sn4OF6", "space_group": "P2_12_12_1", "property": "Bader charges", "method": {"name": "r²SCAN, with Bader's analysis of the density", "program": "our DFT code", "known_error": "In our tests on over 100 crystals, our DFT code's and VASP's mean charges of an element differed by 0.01 e in the median, and by about 0.3 e at most, in perchlorates, where our DFT code's match a calculation with all the electrons."}, "notes": ["Sites are numbered by element in the order of the structure's list, and are given only where an element's atoms differ by 0.05 e or more.", "A Bader charge is not an oxidation state: in a salt it's usually smaller, and in an alloy it also counts how the atoms share the space.", "Our own script averages the atoms' charges, and gives any maximum of the density on a bond between two like atoms of a non-metal or metalloid to those atoms.", "The values leave out spin–orbit coupling.", "The remaining notes are on the crystal's structure and ground state.", "The gap of a halide in r²SCAN is typically 25 to 35% too narrow, by our tests."], "structure": {"cell": {"a": 4.944, "b": 10.813, "c": 16.081}, "sites": [["Sn", "4a", 0.0374, 0.0288, 0.1911], ["Sn", "4a", 0.0357, 0.7004, 0.681], ["Sn", "4a", 0.0367, 0.9118, 0.5138], ["Sn", "4a", 0.1404, 0.3064, 0.5912], ["O", "4a", 0.1652, 0.8685, 0.6332], ["F", "4a", 0.1326, 0.7879, 0.7954], ["F", "4a", 0.1481, 0.2373, 0.9662], ["F", "4a", 0.1507, 0.5261, 0.4255], ["F", "4a", 0.153, 0.7205, 0.2978], ["F", "4a", 0.1988, 0.1209, 0.6194], ["F", "4a", 0.2284, 0.7641, 0.9644]], "relaxed_in": "r²SCAN", "starting_structure": "a calculated one from the Materials Project"}, "values": {"mean_charges_e": {"Sn": 1.53, "O": -1.3, "F": -0.8}, "charges_of_unlike_sites_e": {"Sn1": 1.52, "Sn2": 1.48, "Sn3": 1.53, "Sn4": 1.58}, "mean_basin_volumes_Å3": {"Sn": 26.9, "O": 14.1, "F": 15.5}}, "ground_state": {"method": "r²SCAN", "program": "our DFT code", "energy_above_hull_meV_per_atom": 0, "magnetic_order": "none"}, "run_times": {"this_property": ["Our DFT code, r²SCAN single point with Bader charges (44 atoms, 48 k-points): 52 s on 16 vCPUs (AMD EPYC)."]}}